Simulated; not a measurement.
{"formula": "Ta2CrPt9", "space_group": "P4/mmm", "property": "magnetic ground state among collinear orders", "method": {"name": "r²SCAN", "program": "dft", "known_error": "On metals of V to Ni other than oxides and halides in our tests, it told rightly whether a magnet has a net moment or is an antiferromagnet in 82 of 96, made strong magnets' net moments 14% too large on average, and gave moments to 13 of 22 that have no magnetic order. Its competing phases and elements may have used any of our builds. Put on one zero, their energies agreed within 0.13 meV per atom in nine of ten, but about one magnetic run in fifty ended in another state."}, "notes": ["The moments are spins alone, and a site's is that within a sphere whose radius is about 0.4 of its atom's shortest bond.", "A label such as Pt4 counts that element's sites, in the structure's order.", "The values with spin–orbit coupling rest on a further run, with no atom moved and the spins started along c. All the others leave it out.", "The polarisation is averaged over about 0.1 eV.", "Moments that are too large can reverse the polarisation's sign, as they do in iron.", "r²SCAN puts the magnetic metals Cr, Fe and Co too low in energy beside many of their compounds, so one that has been made can seem unstable, most of all where that element is among its competing phases.", "In our tests r²SCAN made most magnetic metals' net moments too large, a few by over half. A weak moment can be several times too large, and even a large one may not be real."], "caution": "Some of these results are doubtful; see the notes after them.", "structure": {"cell": {"a": 3.959, "c": 11.841}, "sites": [["Ta", "2g", 0, 0, 0.3254], ["Cr", "1a", 0, 0, 0], ["Pt", "1c", 0.5, 0.5, 0], ["Pt", "2e", 0, 0.5, 0.5], ["Pt", "2h", 0.5, 0.5, 0.3358], ["Pt", "4i", 0, 0.5, 0.1708]], "relaxed_in": "r²SCAN", "starting_structure": "a calculated one from the Alexandria database"}, "values": {"magnetic_order": "ferromagnetic", "kind_of_order_is_decided_in_this_method": false, "net_moment_μB_per_formula_unit": 4.2, "magnetisation_T": 0.26, "site_moments_μB": {"Ta": 0.08, "Cr": 3.59, "Pt4": 0.03}, "spin_polarisation_at_fermi_level_percent": 51, "with_spin_orbit": {"sizes_of_spin_moments_μB": {"Cr": 3.6}, "net_spin_moment_μB_per_formula_unit": 4.23}, "without_it_on_the_same_k_points": {"sizes_of_spin_moments_μB": {"Cr": 3.6}, "net_spin_moment_μB_per_formula_unit": 4.27}, "list_of_orders": [{"order": "parallel spins", "energy_meV_per_magnetic_atom": 0}, {"order": "spins opposed in none of the Cr–Cr pairs at 3.96 Å and all at 11.84 Å", "energy_meV_per_magnetic_atom": 1.4}, {"order": "spins opposed in all of the Cr–Cr pairs at 3.96 Å and half at 11.84 Å", "energy_meV_per_magnetic_atom": 34}, {"order": "spins opposed in all of the Cr–Cr pairs at 3.96 Å and none at 11.84 Å", "energy_meV_per_magnetic_atom": 35}]}, "ground_state": {"method": "r²SCAN", "program": "dft", "energy_above_hull_meV_per_atom": 19}, "notes_on_the_results": {"notes": ["By their coarse meshes of k-points, the list's energies can be several meV off.", "The magnetic order is undecided, since the lowest states are too close to rank with confidence. One of them has opposed spins and no net moment, and the values are for another.", "This is the lowest state found from seven collinear starts. The list's distances and energies, per Cr, are from rougher runs with fewer k-points, on the structure relaxed from parallel spins. With the full k-points, and relaxed only where that promised a gain, the best other state lies 0.6 meV per Cr higher. The list leaves out further states, from +37 up."]}}